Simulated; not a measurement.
{"formula": "LiSi", "space_group": "I4_1/a", "property": "Bader charges", "method": {"name": "r²SCAN, with Bader's analysis of the density", "program": "our DFT code", "known_error": "In our tests on over 100 crystals, our DFT code's and VASP's mean charges of an element differed by 0.01 e in the median, and by about 0.3 e at most, in perchlorates, where our DFT code's match a calculation with all the electrons."}, "notes": ["A Bader charge is not an oxidation state: in a salt it's usually smaller, and in an alloy it also counts how the atoms share the space.", "Our own script averages the atoms' charges, and gives any maximum of the density on a bond between two like atoms of a non-metal or metalloid to those atoms.", "Electrons between the atoms, as in an electride, count as an atom's unless the density has a maximum there."], "caution": "The crystal's structure or ground state is in some doubt; see the notes after the results.", "structure": {"origin_choice": 2, "cell": {"a": 9.312, "c": 5.741}, "sites": [["Li", "16f", 0.0806, 0.1147, 0.446], ["Si", "16f", 0.1109, 0.0466, 0.9052]], "relaxed_in": "r²SCAN", "starting_structure": "a measured one from the Crystallography Open Database"}, "values": {"mean_charges_e": {"Li": 0.86, "Si": -0.86}, "mean_basin_volumes_Å3": {"Li": 3.6, "Si": 27.5}}, "ground_state": {"method": "r²SCAN", "program": "our DFT code", "energy_above_hull_meV_per_atom": 0, "magnetic_order": "none"}, "notes_on_the_results": {"notes": ["The remaining notes are on the crystal's structure and ground state.", "The ground state's bands, in r²SCAN, touch or overlap only slightly, and that functional can close a real gap."]}, "run_times": {"this_property": ["Our DFT code, r²SCAN single point with Bader charges (16 atoms, 160 k-points): 16 s on 4 vCPUs (Intel Xeon)."]}}